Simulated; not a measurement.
{"formula": "FeRu2Ir", "space_group": "Pnma", "property": "relaxed structure and formation energy", "method": {"name": "r²SCAN", "program": "dft", "known_error": "On magnetic metals in our tests, it missed measured formation enthalpies by 0.08 eV per atom and volumes by 2% on average. Its competing phases and elements may have used any of our builds. Put on one zero, their energies agreed within 0.13 meV per atom in nine of ten, but about one magnetic run in fifty ended in another state."}, "notes": ["A learned potential took the relaxation's first steps, and DFT finished it. No distortion of lower symmetry was looked for, except any that an order of spins or orbitals brings, so the crystal may be unstable against one.", "The values with spin–orbit coupling rest on a further run, with no atom moved and the spins started along c. All the others leave it out.", "The hull is built from a list of measured and predicted phases of these elements, in the same method. Most of those were relaxed by a learned potential and then loosely by DFT, which in a few left the potential's cell as it was.", "In our tests the cohesive energies of 22 transition metals missed by 0.4 eV per atom on average, and a compound carries its elements' errors in proportion.", "The states at the Fermi level are averaged over about 0.1 eV.", "A label such as Ru1 counts that element's sites, in the structure's order.", "The formation energy is relative to ferromagnetic bcc Fe, hcp Ru and fcc Ir.", "Our list of phases has no other structure of this formula, so none was compared.", "r²SCAN puts the magnetic metals Cr, Fe and Co too low in energy beside many of their compounds, so one that has been made can seem unstable, most of all where that element is among its competing phases. In our tests, the formation energies of CoSb, Co₂P, Zr₂Co, HfCo₂, FeGe, FeSi and Cr₃Si lay about 0.1 to 0.2 eV per atom above measured ones, but those of Pt's alloys with Cr or Fe (CrPt₃, FePt, FePt₃ and Fe₃Pt) lay about as far below.", "r²SCAN can give a metal moments that are too large, or that the real one lacks, and can choose the wrong order."], "values": {"formation_energy_eV_per_atom": 0.018, "energy_above_hull_meV_per_atom": 118, "cohesive_energy_eV_per_atom": 6.08, "band_gap_eV": 0.0, "states_at_fermi_level_per_eV_per_atom": 0.87, "unenhanced_sommerfeld_coefficient_mJ_per_K2_per_mol_of_atoms": 2.06, "density_g_per_cm3": 14.06, "volume_Å3_per_atom": 13.3, "magnetic_order": "antiferromagnetic", "kind_of_order_is_decided_in_this_method": true, "net_moment_μB_per_formula_unit": 0.0, "formation_energy_with_spin_orbit_eV_per_atom": 0.012, "band_gap_with_spin_orbit_eV": 0.0, "states_at_fermi_level_with_spin_orbit_per_eV_per_atom": 0.88, "dimensions_of_bonding": 3, "is_polar": false, "nearest_neighbours_Å": {"Fe–Ru": 2.61, "Ru–Ir": 2.65}, "neighbours": {"Fe": "7 Ru (5 at 2.61, 1 at 2.63 and 1 at 2.74 Å), 2 Fe at 2.65 Å and 3 Ir (2 at 2.65 and 1 at 2.71 Å) [anticuboctahedron]", "Ru1": "3 Fe at 2.61 Å, 5 Ru (1 at 2.64, 1 at 2.69 and 3 at 2.75 Å) and 4 Ir (2 at 2.65 and 2 at 2.67 Å) [anticuboctahedron]", "Ru2": "4 Fe (2 at 2.61, 1 at 2.63 and 1 at 2.74 Å), 5 Ru at 2.64 to 2.75 Å and 3 Ir (1 at 2.65 and 2 at 2.66 Å) [anticuboctahedron]", "Ir": "7 Ru (3 at 2.65, 2 at 2.66 and 2 at 2.67 Å), 3 Fe (2 at 2.65 and 1 at 2.71 Å) and 2 Ir at 2.68 Å [anticuboctahedron]"}, "lowest_mixture_of_other_formulas": [{"formula": "FeIr", "space_group": "Pm-3m", "share_of_atoms": 0.5, "formation_energy_eV_per_atom": -0.2, "structure_is_by_analogy": true}, {"formula": "Ru", "share_of_atoms": 0.5}], "energy_above_that_mixture_meV_per_atom": 118}, "structure": {"cell": {"a": 4.666, "b": 4.277, "c": 10.66}, "sites": [["Fe", "4c", 0.0834, 0.25, 0.0635], ["Ru", "4c", 0.0897, 0.25, 0.8185], ["Ru", "4c", 0.0966, 0.25, 0.5607], ["Ir", "4c", 0.0761, 0.25, 0.3123]], "relaxed_in": "r²SCAN", "before_relaxation": {"source": "a calculated one from the Alexandria database", "space_group": "Pnma", "cell": {"a": 4.668, "b": 4.265, "c": 10.744}, "sites": [["Fe", "4c", 0.0763, 0.25, 0.0604], ["Ru", "4c", 0.0837, 0.25, 0.8202], ["Ru", "4c", 0.0947, 0.25, 0.56], ["Ir", "4c", 0.0801, 0.25, 0.3118]]}}, "run_times": {"relaxation_and_ground_state": ["The learned potential PET-OMat, first guess at the structure, which DFT may not use (16 atoms): 12 s on 4 vCPUs (AMD EPYC).", "r²SCAN single point, 2 runs (16 atoms): 32 s (48 k-points, spin-polarised) and 32 s (168 k-points, light settings) on 4 vCPUs (Intel Xeon).", "r²SCAN single point, 19 runs (spin-polarised): from 7 s (16 atoms, 168 k-points, light settings) to 2.1 min (32 atoms, 240 k-points) on 16 vCPUs, summing to 11 min.", "r²SCAN relaxation, 3 runs (spin-polarised): from 52 s (16 atoms, 192 k-points, 11 steps) to 1.8 min (32 atoms, 96 k-points, 6 steps) on 16 vCPUs (Intel Xeon), summing to 4.0 min.", "r²SCAN single point with band energies (16 atoms, 480 k-points, bands at 210 k-points, spin-polarised): 51 s on 16 vCPUs (AMD EPYC).", "r²SCAN single point with density of states (16 atoms, 147 k-points, 1,176-point k-mesh for the density of states, spin-polarised): 70 s on 16 vCPUs (Intel Xeon).", "r²SCAN+SOC single point with density of states (16 atoms, 147 k-points, 1,176-point k-mesh for the density of states): 92 s on 16 vCPUs (AMD EPYC).", "Together these used 5.0 vCPU-hours."]}}